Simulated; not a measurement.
{"formula": "YAu4Ga", "space_group": "P2/m", "property": "plasma frequency and Fermi velocity", "method": {"name": "r²SCAN", "program": "The DFT code and BoltzTraP2 26.3.1", "known_error": "In our tests on 28 metals, its plasma frequencies missed the measured ones by 13% in the median and were mostly too high, most of all in the magnets Fe and FeSn, at 1.7 and 2.6 times the measured."}, "notes": ["BoltzTraP2 interpolated the bands from 1301 irreducible k-points. The sums over the Fermi surface are at 300 K, without spin–orbit coupling. The plasma frequency is Drude's, unscreened. All electrons are taken to have one mean free path λ, which isn't calculated. Correlations that make electrons heavier are left out."], "values": {"plasma_frequency_eV": 5.28, "rms_fermi_velocity_1e5_m_per_s": 7.66, "resistivity_times_mean_free_path_1e-16_ohm_m2": 14.6, "lowest_plasma_frequency_eV": 4.73, "highest_plasma_frequency_eV": 5.75, "resistivity_times_mean_free_path_along_best_axis_1e-16_ohm_m2": 12.3, "resistivity_times_mean_free_path_along_worst_axis_1e-16_ohm_m2": 17.7}, "structure": {"cell": {"a": 3.678, "b": 3.696, "c": 8.712, "beta": 98.44}, "sites": [["Y", "1a", 0, 0, 0], ["Au", "2m", 0.0999, 0, 0.3466], ["Au", "2n", 0.4352, 0.5, 0.8177], ["Ga", "1h", 0.5, 0.5, 0.5]], "relaxed_in": "r²SCAN", "starting_structure": "a calculated one from the Alexandria database"}, "ground_state": {"method": "r²SCAN", "program": "dft", "energy_above_hull_meV_per_atom": 105, "magnetic_order": "none"}, "notes_on_the_results": {"notes": ["The plasma frequency is 5.75 eV at 23° from [101], 5.30 along b and 4.73 at 21° from [10−1], with a root mean square of 5.28. On their own k-mesh, these sums have 0.36 states per eV and atom at the Fermi level.", "The resistivity times λ is 12.3 × 10⁻¹⁶ Ω m² at 21° from [101], 14.7 along b and 17.7 at 24° from [10−1], with a harmonic mean of 14.6."]}, "run_times": {"this_property": ["r²SCAN single point with band energies (6 atoms, 396 k-points, bands at 190 k-points): 14 s on 4 vCPUs (AMD EPYC).", "r²SCAN single point with band energies, 4 runs (6 atoms, 396 k-points): from 7 s (bands at 501 k-points) to 18 s (bands at 320 k-points) on 16 vCPUs, summing to 49 s.", "BoltzTraP2, band interpolation and Boltzmann transport, 3 runs (6 atoms, 4 bands): from 11 s (501 irreducible k-points) to 26 s (1,301 irreducible k-points) on 4 vCPUs (Intel Xeon), summing to 51 s.", "Together these used 17 vCPU-minutes."]}}